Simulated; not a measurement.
{"formula": "Sr2AuGa4Ge3", "space_group": "P-4m2", "property": "plasma frequency and Fermi velocity", "method": {"name": "r²SCAN", "program": "The DFT code and BoltzTraP2 26.3.1", "known_error": "In our tests on 28 metals, its plasma frequencies missed the measured ones by 13% in the median and were mostly too high, most of all in the magnets Fe and FeSn, at 1.7 and 2.6 times the measured."}, "notes": ["BoltzTraP2 interpolated the bands from 4140 irreducible k-points. The sums over the Fermi surface are at 300 K, without spin–orbit coupling. The plasma frequency is Drude's, unscreened. All electrons are taken to have one mean free path λ, which isn't calculated. Correlations that make electrons heavier are left out."], "values": {"plasma_frequency_eV": 4.51, "rms_fermi_velocity_1e5_m_per_s": 7.26, "resistivity_times_mean_free_path_1e-16_ohm_m2": 20.3, "lowest_plasma_frequency_eV": 1.54, "highest_plasma_frequency_eV": 5.41, "resistivity_times_mean_free_path_along_best_axis_1e-16_ohm_m2": 14.6, "resistivity_times_mean_free_path_along_worst_axis_1e-16_ohm_m2": 90.2}, "structure": {"cell": {"a": 4.608, "c": 10.198}, "sites": [["Sr", "2g", 0, 0.5, 0.2451], ["Au", "1a", 0, 0, 0], ["Ga", "1c", 0.5, 0.5, 0.5], ["Ga", "1d", 0, 0, 0.5], ["Ga", "2g", 0, 0.5, 0.8747], ["Ge", "1b", 0.5, 0.5, 0], ["Ge", "2g", 0, 0.5, 0.6245]], "relaxed_in": "r²SCAN", "starting_structure": "a calculated one from the Alexandria database"}, "ground_state": {"method": "r²SCAN", "program": "dft", "energy_above_hull_meV_per_atom": 69, "magnetic_order": "none"}, "notes_on_the_results": {"notes": ["The plasma frequency is 5.41 eV in the ab plane and 1.54 along c, with a root mean square of 4.51. On their own k-mesh, these sums have 0.32 states per eV and atom at the Fermi level.", "The resistivity times λ is 14.6 × 10⁻¹⁶ Ω m² in the ab plane and 90.2 along c, with a harmonic mean of 20.3."]}, "run_times": {"this_property": ["r²SCAN single point with band energies (10 atoms, 196 k-points, bands at 50 k-points): 27 s on 4 vCPUs (AMD EPYC).", "r²SCAN single point with band energies, 11 runs (10 atoms, 196 k-points): from 15 s (bands at 252 k-points) to 78 s (bands at 2,070 k-points) on 16 vCPUs (AMD EPYC), summing to 7.5 min.", "BoltzTraP2, band interpolation and Boltzmann transport, 5 runs (10 atoms, 4 bands): from 5 s (50 irreducible k-points) to 19 s (1,560 irreducible k-points) on 4 vCPUs (AMD EPYC), summing to 46 s.", "BoltzTraP2, band interpolation and Boltzmann transport (10 atoms, 4 bands, 4,140 irreducible k-points): 2.0 min on 32 vCPUs (AMD EPYC).", "Together these used 3.2 vCPU-hours."]}}